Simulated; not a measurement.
{"formula": "MnGe2", "space_group": "C2/m", "property": "magnetic ground state among collinear orders", "method": {"name": "r²SCAN", "program": "dft", "known_error": "On metals of V to Ni other than oxides and halides in our tests, it told rightly whether a magnet has a net moment or is an antiferromagnet in 82 of 96, made strong magnets' net moments 14% too large on average, and gave moments to 13 of 22 that have no magnetic order. Its competing phases and elements may have used any of our builds. Put on one zero, their energies agreed within 0.13 meV per atom in nine of ten, but about one magnetic run in fifty ended in another state."}, "notes": ["The moments are spins alone, and a site's is that within a sphere whose radius is about 0.4 of its atom's shortest bond.", "A label such as Ge1 counts that element's sites, in the structure's order.", "Plain r²SCAN's moments in the antiferromagnetic metals that we tested were about right where the measured ones are large, but 1 to 2 μB too high where those are about 2 μB or less. Plain r²SCAN also gives moments, small or large, to many metals that have no magnetic order."], "caution": "Some of these results are doubtful; see the notes after them.", "values": {"magnetic_order": "antiferromagnetic", "kind_of_order_is_decided_in_this_method": true, "net_moment_μB_per_formula_unit": 0.0, "site_moments_μB": {"Mn": [2.95, -2.95], "Ge1": [0.05, -0.05], "Ge2": [0.09, -0.09]}, "list_of_orders": [{"order": "the ground state's order (spins opposed in none of the Mn–Mn pairs at 2.59 Å, none at 3.47 Å, half at 4.34 Å, all at 4.43 Å and none at 5.54 Å)", "energy_meV_per_magnetic_atom": -95}, {"order": "spins opposed in none of the Mn–Mn pairs at 2.59 Å, none at 3.47 Å, half at 4.34 Å, none at 4.43 Å and all at 5.54 Å", "energy_meV_per_magnetic_atom": -63}, {"order": "spins opposed in all of the Mn–Mn pairs at 2.59 Å, none at 3.47 Å, half at 4.34 Å, all at 4.43 Å and none at 5.54 Å", "energy_meV_per_magnetic_atom": -57}, {"order": "spins opposed in none of the Mn–Mn pairs at 2.59 Å, all at 3.47 Å, 3/4 at 4.34 Å, half at 4.43 Å and none at 5.54 Å", "energy_meV_per_magnetic_atom": -22}, {"order": "parallel spins", "energy_meV_per_magnetic_atom": 0}]}, "structure": {"cell": {"a": 8.771, "b": 3.472, "c": 7.348, "beta": 119.4}, "sites": [["Mn", "4i", 0.1508, 0, 0.1886], ["Ge", "4i", 0.1624, 0, 0.5513], ["Ge", "4i", 0.4029, 0, 0.1029]], "relaxed_in": "r²SCAN", "starting_structure": "a calculated one from the Alexandria database"}, "ground_state": {"method": "r²SCAN", "program": "dft", "energy_above_hull_meV_per_atom": 203}, "notes_on_the_results": {"notes": ["By their coarse meshes of k-points, the list's energies can be several meV off.", "Another structure of this formula, one from the Materials Project in space group I4/mcm, lies 31 meV per atom below the crystal.", "Spins are parallel out to 3.47 Å, and opposed in all of the Mn–Mn pairs at 4.30 Å and in all at 4.38 Å. The spins form alternating (1 0 −1) layers, 3.4 Å apart.", "This is the lowest state found from 18 collinear starts. The list's distances and energies, per Mn, are from rougher runs with fewer k-points, on the structure relaxed from parallel spins. With the two compared states relaxed and with the full k-points, this state lies 123 meV per Mn below parallel spins. The list leaves out further states, from −22 up."]}}